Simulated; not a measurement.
{"formula": "Bi4Cu3V2O14", "space_group": "P-1", "property": "magnetic ordering temperature, exchange couplings and magnons", "method": {"name": "r²SCAN fit to collinear orders' energies, with a classical Monte Carlo", "program": "The DFT code and UppASD 6.0.2", "known_error": "Our tests had too few crystals with such spins to give its error."}, "notes": ["The couplings are from the energies of collinear orders, with the relaxed crystal held. 21 runs were made, in cells of up to 46 atoms. The k-meshes have 16 to 36 points.", "This fit gave KCuF₃ five times its measured temperature, so with spins on Cu its temperatures may be far too high.", "The Curie–Weiss temperature is much rougher than an ordering temperature, and can have the wrong sign where couplings compete.", "A coupling's neighbours are the number of such pairs that an atom of its first site has, on average.", "With the same couplings, quantum spins S would have mean-field and Curie–Weiss temperatures (S + 1)/S times as large as these classical ones.", "An element's sites are numbered as they come in the structure.", "The values leave out spin–orbit coupling.", "The remaining notes are on the crystal's structure and ground state.", "r²SCAN can choose the wrong magnetic order, or give one to a crystal that really has none."], "caution": "Some of these results are doubtful; see the notes after them.", "values": {"neel_temperature_K": null, "mean_field_temperature_K": 64, "curie_weiss_temperature_K": -42, "model_keeps_the_order": true, "magnon_bandwidth_meV": 43, "fastest_magnon_speed_km_per_s": 11, "mean_spins_with_what_they_induce_μB": {"Cu1": 1.0, "Cu2": 1.0}, "chief_couplings": [{"pair": "Cu1–Cu2", "distance_Å": 3.04, "neighbours": 2, "spins": "parallel", "J_meV": 1.12}, {"pair": "Cu1–Cu2", "distance_Å": 3.29, "neighbours": 2, "spins": "opposed", "J_meV": -5.8}, {"pair": "Cu2–Cu2", "distance_Å": 3.46, "neighbours": 1, "spins": "opposed", "J_meV": -0.92}, {"pair": "Cu2–Cu2", "distance_Å": 5.31, "neighbours": 2, "spins": "opposed", "J_meV": -0.34}, {"pair": "Cu2–Cu2", "distance_Å": 7.53, "neighbours": 1, "spins": "opposed", "J_meV": -0.51}, {"pair": "Cu1–Cu1", "distance_Å": 5.31, "neighbours": 2, "spins": "opposed", "J_meV": -4.87}]}, "structure": {"cell": {"a": 5.307, "b": 7.96, "c": 8.068, "alpha": 74.55, "beta": 89.72, "gamma": 70.67}, "sites": [["Bi", "2i", 0.1118, 0.7945, 0.6987], ["Bi", "2i", 0.4333, 0.1543, 0.639], ["Cu", "1a", 0, 0, 0], ["Cu", "2i", 0.3605, 0.2225, 0.0202], ["V", "2i", 0.255, 0.5722, 0.2487], ["O", "2i", 0.0082, 0.3431, 0.9035], ["O", "2i", 0.194, 0.6847, 0.4058], ["O", "2i", 0.2201, 0.0463, 0.1661], ["O", "2i", 0.2474, 0.9989, 0.5045], ["O", "2i", 0.2922, 0.9251, 0.8581], ["O", "2i", 0.3374, 0.3346, 0.3334], ["O", "2i", 0.4715, 0.3904, 0.8456]], "relaxed_in": "r²SCAN", "starting_structure": "a measured one from the Crystallography Open Database"}, "ground_state": {"method": "r²SCAN", "program": "dft", "energy_above_hull_meV_per_atom": 0, "magnetic_order": "antiferromagnetic"}, "notes_on_the_results": {"notes": ["They are fitted to E = −Σ J e·e over pairs of unit vectors, so a positive J favours parallel spins. There are 8 couplings, out to 7.5 Å, which take in those of longer bonds. Of the couplings, 2 are too small to tell from none, and taken as none. The fit has no separate term for 3 bonds within that reach. The fit misses the energies by 0.12 meV per spin, where those energies span 12 meV per spin.", "All of one atom's couplings add up to: Cu1 +23.6, Cu2 +9.01 meV. In such a sum each counts as positive where it favours this order. In the model, parallel spins lie 12 meV per spin above this order, with the structure held.", "In the model this order is stable against every small turn, so no spiral, canting or other order lies lower.", "In a classical Monte Carlo (UppASD) it orders at 13 K, against 64 K in mean field. In two directions or three the order has next to no stiffness against a slow twist, since its couplings are weak there, or cancel. The Monte Carlo's figure then rests on what little holds the order together, and on the shape of the sample that was simulated, so it isn't given as a value. Whether and where the real crystal orders would also depend on quantum fluctuations and on the anisotropy, which is left out.", "The magnons are from linear spin-wave theory without anisotropy. The long waves' speed in the slowest direction couldn't be settled.", "The remaining notes are on the crystal's structure and ground state.", "Without a U, the gap in r²SCAN of a compound with moments on an open d shell can be several times too narrow."]}, "run_times": {"this_property": ["r²SCAN single point, 21 runs (spin-polarised): from 12 s (23 atoms, 36 k-points) to 51 s (46 atoms, 3×3×3 k-mesh) on 16 vCPUs (AMD EPYC), summing to 10 min.", "UppASD, classical Heisenberg Monte Carlo temperature scan with the model's ground state and spin waves (6 spins and 18 couplings per cell, supercells of some thousands of spins): 53 s on 16 vCPUs (AMD EPYC).", "Together these used 2.9 vCPU-hours."]}}